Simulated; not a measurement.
{"formula": "Ti2Ta5", "space_group": "I4/mmm", "property": "magnetic ground state among collinear orders", "method": {"name": "r²SCAN", "program": "dft", "known_error": "On metals with no moment on V to Ni or in an f shell in our tests, it told rightly whether a magnet has a net moment or is an antiferromagnet in 4 of 7, gave moments to 7 of 18 that have no magnetic order, and made weak magnets' moments several times too large. Its competing phases and elements may have used any of our builds. Put on one zero, their energies agreed within 0.13 meV per atom in nine of ten, but about one magnetic run in fifty ended in another state."}, "notes": ["The moments are spins alone, and a site's is that within a sphere whose radius is about 0.4 of its atom's shortest bond.", "A label such as Ta2 counts that element's sites, in the structure's order.", "The values with spin–orbit coupling rest on a further run, with no atom moved and the spins started along c. All the others leave it out.", "r²SCAN can give a metal moments that are too large, or that the real one lacks, and can choose the wrong order."], "caution": "Some of these results are doubtful; see the notes after them.", "values": {"magnetic_order": "antiferromagnetic", "kind_of_order_is_decided_in_this_method": true, "net_moment_μB_per_formula_unit": 0.0, "site_moments_μB": {"Ti": [0.85, -0.85], "Ta2": [0.05, -0.05], "Ta3": [0.12, -0.12]}, "with_spin_orbit": {"sizes_of_spin_moments_μB": {"Ti": 0.84}}, "without_it_on_the_same_k_points": {"sizes_of_spin_moments_μB": {"Ti": 0.86}}, "list_of_orders": [{"order": "the ground state's order (spins opposed in half of the Ti–Ti pairs at 2.86 Å, all at 3.31 Å and all at 9.76 Å)", "energy_meV_per_magnetic_atom": -21}, {"order": "spins opposed in half of the Ti–Ti pairs at 2.86 Å, all at 3.31 Å and none at 9.76 Å", "energy_meV_per_magnetic_atom": -13.9}, {"order": "spins opposed in none of the Ti–Ti pairs at 2.86 Å, none at 3.31 Å and all at 9.76 Å (0.6 μB on Ti)", "energy_meV_per_magnetic_atom": -7.1}, {"order": "parallel spins (0.6 μB on Ti)", "energy_meV_per_magnetic_atom": 0}]}, "structure": {"cell": {"a": 3.307, "c": 22.938}, "sites": [["Ti", "4e", 0, 0, 0.2865], ["Ta", "2a", 0, 0, 0], ["Ta", "4e", 0, 0, 0.1428], ["Ta", "4e", 0, 0, 0.4277]], "relaxed_in": "r²SCAN", "starting_structure": "a calculated one from the Alexandria database"}, "ground_state": {"method": "r²SCAN", "program": "dft", "energy_above_hull_meV_per_atom": 51}, "notes_on_the_results": {"notes": ["By their coarse meshes of k-points, the list's energies can be several meV off.", "Spins are opposed in half of the Ti–Ti pairs at 2.87 Å and in all at 3.31 Å.", "This is the lowest state found from 11 collinear starts. The list's distances and energies, per Ti, are from rougher runs with fewer k-points, on the structure relaxed from parallel spins. With the two compared states relaxed and with the full k-points, this state lies 24 meV per Ti below parallel spins. The list leaves out further states, from +11.0 up.", "In its magnetic order, a distortion strains the crystal by up to 0.5%, which is averaged out in the structure that is given."]}}